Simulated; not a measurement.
{"material": "amorphous Ge₄₀Te₃₂Se₂₈", "family": "infrared chalcogenide glasses", "design": {"base": "Se", "second": "Te", "second_percent": 32, "third": "Ge", "third_percent": 40, "fourth": null, "fourth_percent": 0}, "nominal_atomic_percent": {"Ge": 40.0, "Se": 28.0, "Te": 32.0}, "method": "One cell of this glass, which learned potentials quenched from the melt and DFT then relaxed. One cell's values scatter about the glass's. The melts were cooled under a load, which was chosen to bring six trial glasses near their measured densities. So fast a quench leaves more disorder than a real glass has, and the composition may really crystallise or unmix. VASP then calculated the cells in r²SCAN+rVV10 at one k-point, without spin. A cell counts as relaxed if no force is over 0.15 eV/Å. A learned potential proposes how the ions follow a strain or a field, and directions in which it slides are pinned. That can leave one cell's modulus a fifth too high. The moduli are Voigt's averages, an upper bound. Neighbours are counted within 0.4 Å of the sum of their covalent radii but not across four-membered rings, and their means are over the atoms. The mean bond length averages each kind of bond's median. The formation energy is from the elements' crystals and molecules, whose runs had their own cutoff and k-meshes, with no correction. The electrons' responses are plain r²SCAN's. The spectrum is of independent electrons on a finer mesh, with the empty bands raised by HSE06's shift. Tauc's line is fitted where α is 100,000 to 400,000 per cm. The index is at 1550 nm, from that spectrum alone. The index leaves out the defects' absorption, below the Tauc gap or under 0.25 eV in r²SCAN. A nearly gapless cell's index can be a fifth from the others'.", "check_against_measurements": {"summary": "Against measurements on chalcogenide films and glasses, this method's mean error, and its root-mean-square error in a change, were: density 3% low and 4% (32 cases, and 1 with no value); Young's modulus 14% low and 20% (32 cases); index 7% high and 11% (18 cases); dielectric constant κ 4% high and 24% (8 cases, and 2 with no value); Tauc gap 22% low and 29% (27 cases). Over amorphous materials of all sorts, they were 1% high and 2% for 50 bond lengths, and 1% high and 13% for 53 coordination numbers. Between like materials the Tauc gap did no better than predicting no change. There were too few cases to judge dielectric constant κ. No formation energy or thermal conductivity was compared.", "properties": {"density": {"bar": "met", "least_change_taken_as_resolved": "10%"}, "Young's modulus": {"bar": "missed, with an error in a change of 20%, against a bar of 13% and 44% for predicting no change", "least_change_taken_as_resolved": "22%"}, "refractive index": {"bar": "missed, with an error in a change of 11%, against a bar of 3.5% and 22% for predicting no change", "least_change_taken_as_resolved": "13%"}, "mean bond length": {"bar": "missed, with an error in a change of 2.7% among films, against a bar of 2% and 22% for predicting no change", "least_change_taken_as_resolved": "4%"}, "mean coordination number": {"bar": "missed, with an error in a change of 13% (15% among films), against a bar of 10% and 69% for predicting no change", "least_change_taken_as_resolved": "17%"}}, "failed": {"Tauc gap, between like materials": "an error in a change of 29%, against a bar of 9% and 24% for predicting no change"}}, "atoms_in_the_cell": {"Ge": 40, "Se": 28, "Te": 32}, "density_g_per_cm3": 4.948, "youngs_modulus_gpa": 21.671, "mean_coordination": 2.78, "mean_bond_length_angstrom": 2.549, "formation_energy_ev_per_atom": -0.052, "static_dielectric_constant": 17.976, "refractive_index": 3.51, "tauc_gap_ev": 0.663, "bulk_modulus_gpa": 16.72, "shear_modulus_gpa": 8.439, "electronic_dielectric_constant": 10.734, "hse06_gap_between_levels_at_gamma_ev": 1.069, "failures": [], "structure_from_the_learned_potential": {"cubic_cell_side_angstrom": 14.507, "positions_angstrom": {"Ge": [[5.663, 11.384, 9.84], [4.316, 3.148, 6.214], [0.512, 14.251, 4.336], [0.772, 1.023, 1.202], [9.551, 9.16, 4.527], [11.92, 11.83, 4.49], [6.943, 14.318, 10.504], [2.212, 11.89, 7.887], [2.893, 9.844, 3.853], [14.014, 2.905, 10.326], [5.315, 1.03, 5.109], [1.472, 8.998, 5.712], [13.333, 13.151, 13.891], [13.612, 6.827, 14.018], [12.581, 9.674, 13.697], [9.82, 7.248, 8.153], [8.38, 2.086, 12.909], [0.798, 4.114, 13.868], [5.965, 10.545, 3.64], [12.728, 13.176, 1.77], [7.614, 5.596, 11.473], [1.275, 1.685, 7.318], [10.851, 1.104, 9.351], [5.535, 5.05, 4.158], [1.239, 5.501, 5.993], [6.741, 6.763, 2.677], [5.893, 14.062, 14.189], [12.905, 5.062, 7.04], [8.205, 2.891, 4.866], [7.202, 9.366, 10.406], [11.179, 13.217, 12.727], [9.384, 5.038, 4.385], [11.971, 2.115, 5.08], [2.52, 6.899, 1.893], [4.397, 7.234, 10.671], [9.257, 14.074, 4.704], [3.994, 12.924, 11.073], [11.339, 4.83, 11.227], [5.789, 8.524, 14.299], [10.658, 6.558, 1.602]], "Se": [[6.155, 7.664, 9.081], [4.044, 11.926, 4.037], [13.047, 8.371, 1.205], [13.154, 0.96, 2.406], [11.905, 2.289, 11.382], [14.07, 1.042, 8.85], [9.003, 4.387, 13.125], [2.389, 9.355, 1.594], [9.55, 8.713, 2.23], [6.228, 2.76, 3.419], [2.203, 14.179, 2.439], [0.151, 0.537, 13.457], [12.092, 7.335, 7.676], [1.516, 6.469, 13.886], [8.537, 5.044, 2.101], [0.198, 7.377, 4.605], [1.841, 3.143, 1.244], [13.468, 5.076, 9.574], [4.712, 0.579, 10.315], [13.958, 11.696, 3.214], [5.973, 4.879, 6.533], [0.328, 10.606, 7.04], [8.405, 1.723, 10.472], [12.759, 7.894, 12.094], [3.163, 4.417, 4.362], [11.635, 9.722, 5.559], [7.297, 12.828, 8.724], [10.999, 3.491, 7.008]], "Te": [[3.044, 7.353, 7.123], [4.897, 8.278, 4.434], [10.125, 0.638, 14.219], [7.918, 11.067, 5.308], [11.848, 5.506, 3.87], [9.489, 9.627, 9.137], [5.086, 4.815, 11.412], [6.72, 13.692, 2.087], [4.989, 6.109, 0.666], [7.967, 7.959, 12.685], [8.386, 7.134, 5.801], [9.839, 1.742, 3.184], [11.263, 13.093, 10.174], [12.711, 4.416, 14.242], [1.99, 7.375, 9.671], [4.035, 9.143, 12.396], [11.685, 13.902, 6.169], [9.108, 4.952, 9.277], [5.968, 2.123, 13.816], [4.411, 10.546, 7.706], [0.378, 2.533, 5.062], [1.764, 3.083, 11.681], [7.435, 12.738, 12.521], [10.315, 12.457, 2.518], [1.569, 12.435, 10.304], [10.279, 10.873, 13.496], [0.217, 11.078, 13.424], [2.629, 14.103, 6.446], [6.598, 10.922, 1.134], [3.56, 13.037, 13.644], [2.848, 3.453, 8.358], [7.589, 1.191, 6.739]]}}, "structure_relaxed_by_dft": {"cubic_cell_side_angstrom": 14.561, "positions_angstrom": {"Ge": [[5.495, 11.533, 9.774], [4.445, 2.953, 6.486], [0.333, 14.206, 4.011], [0.928, 0.936, 0.928], [9.466, 9.015, 4.421], [11.874, 11.6, 4.002], [6.875, 14.46, 10.39], [1.945, 12.171, 7.879], [2.909, 10.008, 4.18], [14.13, 2.468, 10.24], [5.8, 0.875, 5.538], [1.315, 9.19, 5.941], [13.543, 13.207, 13.526], [13.789, 6.846, 14.171], [12.787, 9.674, 13.553], [9.879, 7.591, 8.499], [8.49, 2.034, 12.899], [1.134, 4.259, 14.056], [5.962, 10.429, 3.476], [12.822, 13.159, 1.349], [7.614, 5.591, 11.874], [0.967, 1.61, 6.998], [10.628, 1.488, 9.339], [5.644, 4.794, 4.425], [0.6, 5.621, 5.898], [6.967, 6.499, 2.968], [5.925, 14.071, 14.157], [13.097, 5.67, 7.522], [8.68, 2.962, 4.783], [6.912, 9.567, 10.87], [11.309, 13.254, 12.44], [10.027, 5.028, 5.222], [12.013, 1.708, 5.777], [2.874, 7.083, 2.597], [4.248, 7.239, 10.9], [9.38, 14.104, 4.355], [3.897, 13.217, 10.913], [11.516, 4.869, 11.436], [6.016, 8.339, 14.423], [10.342, 6.277, 1.466]], "Se": [[6.021, 7.739, 9.41], [4.236, 11.996, 4.045], [12.892, 8.459, 1.085], [13.313, 0.872, 2.024], [11.844, 2.323, 11.362], [13.635, 0.938, 8.239], [9.339, 4.215, 13.171], [2.381, 9.419, 1.944], [9.3, 8.506, 2.15], [6.555, 2.524, 3.718], [2.183, 14.052, 2.253], [0.314, 0.597, 13.188], [12.203, 7.828, 8.164], [1.616, 6.599, 14.427], [8.457, 4.788, 2.112], [0.036, 7.715, 4.617], [2.039, 2.995, 1.288], [13.708, 4.906, 9.735], [4.734, 0.864, 10.437], [13.966, 11.606, 2.81], [5.973, 4.803, 6.831], [0.064, 10.838, 7.146], [8.258, 1.893, 10.466], [13.147, 7.814, 12.084], [3.377, 4.018, 4.536], [11.64, 9.548, 5.166], [7.001, 13.082, 8.503], [11.226, 4.124, 7.118]], "Te": [[2.464, 7.172, 7.361], [4.846, 8.259, 4.602], [10.206, 0.451, 14.11], [7.926, 11.007, 5.104], [11.907, 5.619, 3.626], [9.047, 9.9, 9.076], [4.686, 4.785, 11.804], [6.684, 13.678, 2.012], [5.057, 6.151, 1.03], [8.326, 7.773, 13.202], [8.584, 7.091, 6.079], [10.493, 1.83, 3.311], [10.969, 13.42, 9.92], [13.061, 4.364, 14.323], [1.803, 7.592, 9.987], [4.204, 9.158, 12.66], [11.658, 13.402, 5.876], [9.219, 5.323, 9.666], [6.149, 2.108, 13.97], [3.987, 10.633, 7.822], [14.484, 2.461, 4.757], [2.113, 3.547, 11.77], [7.46, 12.862, 12.362], [10.33, 12.508, 2.059], [1.398, 13.301, 10.136], [10.53, 10.797, 12.99], [0.372, 11.065, 13.212], [2.462, 14.155, 6.166], [6.521, 10.762, 0.949], [3.571, 13.166, 13.531], [2.458, 3.324, 8.247], [8.243, 1.253, 6.755]]}}, "run_times": ["melt and quench on a learned NEP in LAMMPS, and an anneal on PET-MAD-S 1.6, 6 runs (100 atoms): 1,014 to 1,244 s each on 4 vCPUs (AMD EPYC).", "r²SCAN+rVV10 relaxation in VASP, 6 runs (100 atoms): 496 to 3,109 s each on 16 vCPUs (AMD EPYC).", "r²SCAN response to a field in VASP, 4 runs (100 atoms): 1,498 to 3,150 s each on 16 vCPUs (AMD EPYC, Intel Xeon).", "r²SCAN+rVV10 force constants in VASP, 4 runs (100 atoms): 447 to 758 s each on 16 vCPUs (AMD EPYC, Intel Xeon).", "r²SCAN+rVV10 elastic constants in VASP, 6 runs (100 atoms): 700 to 1,336 s each on 16 vCPUs (AMD EPYC, Intel Xeon).", "HSE06 levels in VASP, 4 runs (100 atoms): 211 to 247 s each on 16 vCPUs (AMD EPYC).", "r²SCAN optical spectrum in VASP, 4 runs (100 atoms): 499 to 763 s each on 16 vCPUs (AMD EPYC, Intel Xeon)."]}